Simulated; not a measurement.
{"material": "amorphous Si₆₇Mg₃₃ oxynitride with 39% N", "family": "silicate glasses and oxynitrides", "design": {"base": "Si", "second": "Mg", "second_percent": 33, "third": null, "third_percent": 0, "fourth": null, "fourth_percent": 0, "nitrogen": 39}, "nominal_atomic_percent": {"Mg": 13.76, "N": 22.73, "O": 35.56, "Si": 27.95}, "method": "One cell of this glass, which learned potentials quenched from the melt and DFT then relaxed. One cell's values scatter about the glass's. Springs kept the hot anions from pairing. So fast a quench leaves more disorder than a real glass has, and the composition may really crystallise or unmix. VASP then calculated the cells in r²SCAN+rVV10 at one k-point, without spin. A cell counts as relaxed if no force is over 0.15 eV/Å. A learned potential proposes how the ions follow a strain or a field, and directions in which it slides are pinned. That can leave one cell's modulus a fifth too high. The moduli are Voigt's averages, an upper bound. Neighbours are counted within 1.32 times the cation's usual distance to its three nearest anions, and their means are over the cations. The mean bond length averages each kind of bond's median. The formation energy is from the elements' crystals and molecules, whose runs had their own cutoff and k-meshes, with no correction. The electrons' responses are plain r²SCAN's. The spectrum is of independent electrons on a finer mesh, with the empty bands raised by HSE06's shift. Tauc's line is fitted where α is 30,000 to 200,000 per cm, and no gap is given where it ends well below the cells' lowest transitions. The index is at 633 nm, from ε∞ in a finite field, with that spectrum's dispersion.", "check_against_measurements": {"summary": "Against measurements on dense films and bulk glasses of oxides and oxynitrides, this method's mean error, and its root-mean-square error in a change, were: density 1% low and 5% (45 cases); Young's modulus 18% low and 21% (29 cases); index 1% high and 3% (34 cases); dielectric constant κ 3% low and 37% (76 cases); Tauc gap 13% low and 23% (31 cases, and 1 with no value). Over amorphous materials of all sorts, they were 1% high and 2% for 50 bond lengths, and 1% high and 13% for 53 coordination numbers. No formation energy or thermal conductivity was compared.", "properties": {"density": {"bar": "met", "least_change_taken_as_resolved": "12%"}, "Young's modulus": {"bar": "missed, with an error in a change of 21% (23% among films), against a bar of 11% and 64% for predicting no change", "least_change_taken_as_resolved": "26%"}, "refractive index": {"bar": "missed, with an error in a change of 4.1% among films, against a bar of 3.5% and 19% for predicting no change", "least_change_taken_as_resolved": "7%"}, "dielectric constant κ": {"bar": "missed, with an error in a change of 37% (45% among films), against a bar of 15% and 90% for predicting no change", "least_change_taken_as_resolved": "57%"}, "Tauc gap": {"bar": "missed, with an error in a change of 23%, against a bar of 9% and 39% for predicting no change", "least_change_taken_as_resolved": "26%"}, "mean bond length": {"bar": "missed, with an error in a change of 2.7% among films, against a bar of 2% and 22% for predicting no change", "least_change_taken_as_resolved": "4%"}, "mean coordination number": {"bar": "missed, with an error in a change of 13% (15% among films), against a bar of 10% and 69% for predicting no change", "least_change_taken_as_resolved": "17%"}}}, "atoms_in_the_cell": {"Mg": 13, "N": 22, "O": 34, "Si": 27}, "density_g_per_cm3": 2.857, "youngs_modulus_gpa": 136.28, "mean_coordination": 4.225, "mean_bond_length_angstrom": 1.827, "formation_energy_ev_per_atom": -2.176, "bulk_modulus_gpa": 103.621, "shear_modulus_gpa": 53.201, "failures": [], "structure_from_the_learned_potential": {"cubic_cell_side_angstrom": 10.39, "positions_angstrom": {"Mg": [[6.781, 1.572, 0.399], [1.531, 3.044, 4.789], [3.095, 8.432, 7.795], [9.359, 9.815, 8.805], [10.264, 8.148, 0.683], [4.413, 9.516, 0.121], [0.772, 0.118, 6.553], [7.88, 5.381, 1.773], [5.708, 7.906, 2.917], [0.367, 5.47, 3.581], [8.185, 6.792, 8.487], [1.855, 0.289, 1.954], [3.083, 5.072, 9.237]], "N": [[4.086, 9.631, 5.542], [1.126, 1.992, 9.05], [5.011, 9.189, 8.043], [4.996, 5.248, 9.792], [0.458, 6.652, 7.089], [0.181, 2.44, 6.329], [7.686, 3.314, 6.167], [1.278, 3.6, 2.88], [4.087, 4.133, 2.359], [6.503, 2.9, 3.613], [7.765, 5.237, 9.734], [9.826, 3.793, 0.786], [9.029, 3.927, 3.445], [8.421, 1.014, 4.894], [10.071, 7.171, 4.454], [3.033, 7.043, 6.248], [2.316, 4.159, 7.366], [3.355, 0.783, 3.238], [0.074, 1.405, 2.032], [9.61, 9.163, 6.458], [10.359, 4.136, 8.775], [9.985, 6.558, 9.796]], "O": [[2.339, 6.853, 8.94], [5.822, 7.872, 10.08], [3.656, 2.042, 8.362], [1.501, 0.102, 4.862], [8.105, 6.905, 6.393], [0.557, 8.74, 9.046], [9.393, 9.383, 2.844], [3.793, 7.277, 0.939], [7.832, 1.026, 2.114], [9.171, 6.896, 2.001], [3.582, 7.722, 3.524], [6.513, 2.97, 8.778], [7.03, 5.409, 4.505], [9.268, 9.953, 0.364], [5.785, 1.258, 6.771], [5.03, 9.414, 1.921], [6.845, 9.458, 6.109], [1.631, 8.585, 1.76], [5.497, 7.346, 5.107], [1.974, 5.966, 2.222], [7.534, 7.887, 3.886], [6.273, 10.388, 9.96], [2.891, 0.333, 0.014], [5.248, 1.646, 1.666], [1.506, 5.006, 5.076], [2.268, 10.288, 7.783], [3.122, 2.022, 5.698], [2.129, 4.005, 0.323], [4.986, 3.687, 6.766], [6.144, 6.374, 1.768], [6.038, 0.289, 3.829], [6.537, 3.576, 0.961], [8.565, 0.921, 7.359], [7.812, 8.656, 8.608]], "Si": [[6.347, 9.055, 9.074], [7.636, 3.909, 4.443], [9.419, 4.976, 9.895], [0.815, 3.188, 7.714], [3.55, 2.956, 7.008], [0.751, 7.165, 8.736], [3.915, 7.888, 5.157], [8.302, 10.136, 6.106], [1.881, 5.816, 6.391], [6.301, 2.776, 7.116], [4.846, 0.407, 2.699], [9.288, 0.262, 1.809], [7.055, 6.893, 5.131], [5.412, 3.219, 2.258], [2.687, 7.436, 2.141], [5.212, 6.558, 0.448], [6.379, 4.306, 9.802], [8.924, 2.115, 6.181], [2.514, 0.973, 8.967], [2.501, 4.331, 2.005], [5.384, 10.037, 6.634], [9.114, 7.856, 3.299], [3.034, 0.466, 4.834], [9.8, 7.524, 6.045], [10.149, 3.065, 2.368], [0.72, 3.273, 10.13], [7.26, 1.328, 3.665]]}}, "structure_relaxed_by_dft": {"cubic_cell_side_angstrom": 10.384, "positions_angstrom": {"Mg": [[6.79, 1.573, 0.401], [1.536, 3.02, 4.778], [3.106, 8.412, 7.803], [9.348, 9.831, 8.804], [10.255, 8.145, 0.667], [4.4, 9.505, 0.122], [0.781, 0.096, 6.566], [7.869, 5.397, 1.756], [5.711, 7.912, 2.924], [0.371, 5.455, 3.593], [8.174, 6.8, 8.505], [1.858, 0.298, 1.946], [3.081, 5.065, 9.239]], "N": [[4.084, 9.623, 5.525], [1.133, 1.986, 9.039], [5.014, 9.183, 8.034], [4.995, 5.242, 9.785], [0.466, 6.64, 7.081], [0.191, 2.432, 6.323], [7.685, 3.312, 6.162], [1.275, 3.598, 2.876], [4.091, 4.153, 2.34], [6.496, 2.897, 3.617], [7.759, 5.236, 9.754], [9.808, 3.777, 0.778], [9.026, 3.934, 3.443], [8.412, 1.015, 4.897], [10.07, 7.161, 4.448], [3.036, 7.034, 6.245], [2.323, 4.16, 7.374], [3.347, 0.81, 3.239], [0.078, 1.409, 2.023], [9.605, 9.147, 6.455], [10.336, 4.111, 8.767], [9.977, 6.553, 9.778]], "O": [[2.342, 6.842, 8.936], [5.811, 7.867, 10.079], [3.662, 2.043, 8.365], [1.49, 0.11, 4.867], [8.1, 6.899, 6.397], [0.556, 8.744, 9.031], [9.393, 9.386, 2.852], [3.782, 7.264, 0.939], [7.832, 1.029, 2.115], [9.158, 6.911, 1.98], [3.566, 7.717, 3.518], [6.519, 2.967, 8.77], [7.031, 5.414, 4.501], [9.257, 9.944, 0.369], [5.781, 1.259, 6.761], [5.003, 9.406, 1.922], [6.843, 9.447, 6.101], [1.622, 8.589, 1.755], [5.493, 7.349, 5.082], [1.958, 5.965, 2.226], [7.542, 7.885, 3.883], [6.261, 0.001, 9.967], [2.893, 0.341, 0.027], [5.25, 1.645, 1.662], [1.503, 4.981, 5.084], [2.29, 10.277, 7.783], [3.118, 2.022, 5.707], [2.118, 4.007, 0.324], [4.991, 3.694, 6.762], [6.143, 6.383, 1.773], [6.033, 0.275, 3.817], [6.534, 3.57, 0.961], [8.575, 0.917, 7.361], [7.811, 8.662, 8.615]], "Si": [[6.34, 9.055, 9.075], [7.632, 3.911, 4.437], [9.416, 4.97, 9.883], [0.818, 3.186, 7.705], [3.556, 2.962, 7.011], [0.752, 7.163, 8.725], [3.907, 7.885, 5.149], [8.301, 10.123, 6.101], [1.887, 5.806, 6.39], [6.304, 2.775, 7.106], [4.832, 0.411, 2.694], [9.286, 0.263, 1.813], [7.053, 6.897, 5.129], [5.408, 3.217, 2.259], [2.674, 7.433, 2.139], [5.205, 6.55, 0.451], [6.375, 4.301, 9.799], [8.926, 2.116, 6.178], [2.523, 0.973, 8.966], [2.497, 4.329, 2.008], [5.379, 10.03, 6.625], [9.12, 7.855, 3.292], [3.028, 0.467, 4.831], [9.798, 7.51, 6.041], [10.14, 3.067, 2.363], [0.71, 3.255, 10.127], [7.25, 1.324, 3.668]]}}, "run_times": ["melt and quench on the learned potential PET-MAD-S 1.6 (with VASP's single points, to correct its pressure), 6 runs (96 to 98 atoms): 5,768 to 7,995 s each on 4 vCPUs (AMD EPYC).", "r²SCAN+rVV10 relaxation in VASP, 6 runs (96 to 98 atoms): 215 to 400 s each on 16 vCPUs (AMD EPYC, Intel Xeon).", "r²SCAN response to a field in VASP, 4 runs (96 to 98 atoms): 380 to 757 s each on 16 vCPUs (AMD EPYC, Intel Xeon).", "r²SCAN+rVV10 force constants in VASP, 4 runs (96 to 98 atoms): 376 to 676 s each on 16 vCPUs (AMD EPYC, Intel Xeon).", "r²SCAN+rVV10 elastic constants in VASP, 6 runs (96 to 98 atoms): 515 to 1,168 s each on 16 vCPUs (AMD EPYC, Intel Xeon).", "HSE06 levels in VASP, 4 runs (96 to 98 atoms): 70 to 120 s each on 16 vCPUs (AMD EPYC, Intel Xeon).", "r²SCAN optical spectrum in VASP, 4 runs (96 to 98 atoms): 412 to 611 s each on 16 vCPUs (AMD EPYC, Intel Xeon)."]}